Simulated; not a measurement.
{"formula": "Ag2CdGeTe4", "space_group": "I-4", "property": "surface energy and band edges", "of": {"face": "(1 1 2)", "terminations": ["Ag2CdGe, with 3 Te at 0.87 Å beneath it as cut", "Te, with 3 Te at 0.17 Å beneath it as cut"]}, "method": {"name": "r²SCAN+rVV10 on a slab", "program": "dft"}, "notes": ["The cut breaks 2.9 Ag–Te (2.75 to 2.80 Å), 1.4 Cd–Te (2.81 Å) and 1.4 Ge–Te (2.61 Å) bonds per nm², for the two new faces together.", "The slab's two sides differ, so its energy and stress are their means, and any pair of numbers is in the order of the terminations.", "The slab is bare and stoichiometric. A learned potential (PET-OMat) chose its cut.", "The values leave out spin–orbit coupling.", "The remaining notes are on the crystal's structure and ground state.", "The ground state's two gaps alone don't show whether spin–orbit coupling has inverted the bands.", "r²SCAN+rVV10 puts Cu's and Ag's filled d levels too high, so such a compound's gap is typically 0.6 to 1.1 eV too narrow, and can close.", "With spin–orbit coupling a gap in r²SCAN+rVV10 is usually too narrow, unless the bands are inverted, so it needn't be nearer the real one than the gap without."], "caution": "Some of these results are doubtful; see the notes after them.", "values": {"mean_surface_energy_J_per_m2": null, "ionisation_energy_eV": null, "electron_affinity_eV": null}, "structure": {"cell": {"a": 6.387, "c": 12.422}, "sites": [["Ag", "2a", 0, 0, 0], ["Ag", "2c", 0, 0.5, 0.25], ["Cd", "2b", 0, 0, 0.5], ["Ge", "2d", 0, 0.5, 0.75], ["Te", "8g", 0.2334, 0.2579, 0.8699]], "relaxed_in": "r²SCAN+rVV10", "starting_structure": "a calculated one, made by putting other elements into a structure from the Materials Project or the Crystallography Open Database and relaxing it with the learned potential PET-OMat", "slab": {"atoms": 40, "thickness_A": 18.3, "surface_cell": {"a": 7.68, "b": 9.03, "gamma": 90.0}}}, "ground_state": {"method": "r²SCAN+rVV10", "program": "dft", "energy_above_hull_meV_per_atom": 6, "magnetic_order": "none"}, "notes_on_the_results": {"notes": ["As cut, the slab seems to have an electric field inside, from a polar cut or from charge that passes between its sides, and it wasn't relaxed. Another termination of this face needn't have one. Such a field tilts a slab's levels, and makes its energy depend on its thickness. So its figures are unreliable, and none is given as a value."], "on_the_method": {"known_error": "None applies, since it gives no value."}}, "run_times": {"this_property": ["The learned potential PET-OMat, first guess at the structure, which DFT may not use (8 atoms): 11 s on 4 vCPUs (AMD EPYC).", "The learned potential PET-OMat, screening and relaxations of candidate slabs, 5 runs (at most 128 atoms): from 67 s (1 face) to 6.1 min (14 faces) on 16 vCPUs, summing to 13 min.", "r²SCAN+rVV10 single point, 37 runs: from 15 s (24 atoms, 6 k-points, cell with vacuum) to 6.6 min (80 atoms, 25 k-points, cell with vacuum) on 16 vCPUs (AMD EPYC), summing to 65 min.", "r²SCAN+rVV10 single point, 9 runs: from 22 s (8 atoms, 120 k-points) to 9.4 min (16 atoms, 432 k-points) on 4 vCPUs, summing to 27 min.", "r²SCAN+rVV10 relaxation in a fixed cell, 9 runs (cell with vacuum): from 45 s (24 atoms, 9 k-points, 6 steps) to 4.3 min (80 atoms, 6 k-points, 8 steps) on 16 vCPUs (AMD EPYC), summing to 16 min.", "HSE06 single point with band energies (8 atoms, 75 k-points, bands at 1 k-point): 27 s on 16 vCPUs (AMD EPYC).", "HSE06 single point (8 atoms, 75 k-points): 47 s on 16 vCPUs (AMD EPYC).", "r²SCAN+rVV10 single point with band energies (8 atoms, 75 k-points, bands at 1 k-point): 12 s on 4 vCPUs (AMD EPYC).", "r²SCAN+rVV10 single point with band energies, 3 runs (cell with vacuum): from 1.7 min (40 atoms, 15 k-points, bands at 17 k-points) to 5.0 min (80 atoms, 12 k-points, bands at 12 k-points) on 16 vCPUs (AMD EPYC), summing to 8.5 min.", "HSE06 single point, 3 runs (24 atoms, cell with vacuum): from 1.7 min (6 k-points) to 2.5 min (9 k-points) on 16 vCPUs (AMD EPYC), summing to 6.1 min.", "Together these used 31 vCPU-hours.", "These runs were for 10 cuts of its faces together."]}}